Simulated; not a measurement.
{"defect": "a vacancy of O", "place": "2.1 Å from the electrode's outer plane at interface 1", "stack": "amorphous ZrO₂ between Pt(111) electrodes", "series": ["A vacancy of O, in a stack of amorphous ZrO₂ between Pt(111) electrodes, by its depth", "A vacancy of O at the interface, for amorphous ZrO₂ between electrodes, by the electrode"], "model": "The clean cell has 210 atoms and an area of 101 Å², with sides of 10.0 and 10.0 Å. It repeats the electrode and the oxide with no vacuum, so it's a shorted capacitor with two interfaces, whose outer planes of metal are 19.4 Å apart. The electrode is 5 atomic planes of fcc Pt(111). It has r²SCAN's lattice. The oxide has its exact formula, with no further oxygen for the electrode. So thin a glass lies partly in layers along the electrodes. In r²SCAN this glass's bands lie about 0.5 eV higher in its middle than near its faces, which a charged defect feels, and which the given edges average out. The learned potential PET-MAD melted the oxide and cooled it over 19 ps to its bulk's density, with springs that kept the electrode whole and the layers from mixing. r²SCAN took the lowest of 2 such stacks, tried 14 local disturbances on it (none of the last round lowered it by over 0.06 eV), and relaxed its atoms and period. It is one model, and a real interface has many structures. A barrier comes from a straight line through the oxide's inner potentials, extended towards the metal, though in a glass they can bend. ", "method": "Plane-wave PAW DFT, with waves that fade out about a cutoff of 510 eV and end at 561, a shifted 2×2×1 k-mesh and 0.2 eV of Gaussian smearing, extrapolated to none. The meta-GGA r²SCAN relaxed all the atoms. The screened hybrid HSE06, the meta-GGA LAK and the GGA PBEsol are single points on its structures. Each functional's last run had a search for lower electronic states, and a free spin unless a note says otherwise. A hybrid gives the oxide the widest gap of these, and is the least suited to the metal. The learned potential PET-MAD relaxed 11 starts at this site. r²SCAN relaxed 3 of the resulting forms. Before r²SCAN's lowest form was chosen, another learned potential relaxed 64 distortions of the best so far, which gave no new form to try. The lattice is the clean stack's. Every formation energy includes r²SCAN's step to a 4×4×1 mesh, which is −0.04 eV. The oxide's band edges are its bulk's in the same functional, lined up by the potential at its inner atoms. A glass's lie in the tails of its bands. The cell is neutral, so any charge on the defect comes from the electrodes, whose Fermi level sets it. Every value is for this cell's 9.9 × 10¹³ defects per cm², with no correction to a lone defect. Inside the oxide that density favours smaller charges, lowers a positive defect's levels and raises a negative one's. No value has vibrations or temperature.", "known_errors": "Against 10 measured barriers for electrons, in stacks with stoichiometric interfaces, HSE06 was 1.34 eV off on average (42% of their size), mostly too low. That failed our check, as it did no better between like cases than predicting no change. Against 8 measured barriers for electrons, in stacks with oxidised interfaces, HSE06 was 0.80 eV off on average (25% of their size), mostly too low. That failed our check, as it did no better between like cases than predicting no change. A defect's shift of the barrier had the measured sign in 9 of 9 cases in HSE06, as a median over sites, though 7 of those medians were under 0.1 eV. No formation energy or size of a shift was checked. Where this model's barriers differ from a real gate's, a defect inside the oxide can take another charge there, and its energy differs by about its charge times that. In r²SCAN, doubling the cell's area (at one k-point) lowered the formation energies of charged defects inside the oxide by 0.07 to 0.21 eV in HfO₂ (four cases, averaging 3.5% of their mean size) and by 0.4 to 0.5 eV in SiO₂ (three, 23%). It moved two in amorphous Al₂O₃ by −0.1 and +0.7 eV, the second of which had rebuilt the small cell's glass, and two at an interface by up to 0.06 eV. A harder search, from other random starts, agreed within 0.02 eV in 22 of 23 sampled cases, and lowered one O vacancy in a glass by 1.4 eV (23%). Both used only PET-MAD. Further starts from another learned potential lowered 5 of 50 cases by over 0.1 eV, by a median of 0.4 eV (19%) and up to 4.8, and the method says whether this case had those. No search annealed, so a lower form can still be missed, above all in a glass.", "notes": ["In r²SCAN the bonding also changed over 5 Å from the defect (Zr102–O140, Zr167–O173, Pt68–O80 and Zr84–O114), which is particular to this model, and the bands' shifts include that dipole.", "With a free spin HSE06 makes a false magnet of this electrode (0.48 μB on its average atom), so its values here have no spin.", "With a free spin LAK makes a false magnet of this electrode (0.45 μB on its average atom), so its values here have no spin."], "conventions": "A formation energy exchanges atoms with O₂ molecules. Edges and peaks count from the Fermi level, and the near atoms' places from the defect, with z rising through the oxide from interface 1 to 2. The barrier runs from the Fermi level to the oxide's conduction edge. The bands' shift fades towards a far electrode because the two are shorted. The barrier's shift follows that of the bands back to the nearer interface, and a positive one raises the electrode's effective work function. A peak is one in the density of Kohn–Sham states on the oxide's atoms near the defect, between −5 and +2.8 eV, and isn't a charge transition level. An orbital of both spins that lay wholly on those atoms would count as two states. The energy of moving this site's O atom elsewhere is the vacancy's formation energy plus that of the O in its new place, in a separate cell with r²SCAN's structure, so the two don't interact. A negative scavenging energy means that the electrode's interior would take it. An O that is added at the interface often takes another's site and pushes that one along it or into the oxide, so its energy depends on this model's structure.", "the_site_in_the_clean_stack_in_r²SCAN": [{"atom": "O203", "bonds_angstrom": ["Pt 2.10", "Zr 2.11", "Zr 2.16", "Zr 2.35"], "bader_charge": -1.22}], "formation_energy_eV": {"HSE06": 1.54, "LAK": 1.92, "r²SCAN": 2.01, "PBEsol": 1.98}, "scavenging_energies_eV": {"between the electrode's inner atoms": {"HSE06": 2.43, "LAK": 2.82, "r²SCAN": 2.92, "PBEsol": 3.05}}, "moving_its_O_to_the_nearer_interface_eV": {"HSE06": 0.15, "LAK": 0.59, "r²SCAN": 0.49, "PBEsol": 0.41}, "electron_barrier_of_the_clean_interface_eV": {"HSE06": 2.93, "LAK": 2.4, "r²SCAN": 2.41, "PBEsol": 2.12}, "shift_of_that_barrier_eV": {"HSE06": -0.33, "LAK": -0.28, "r²SCAN": -0.28, "PBEsol": -0.25}, "agreement_of_the_functionals": {"formation_energy": "the same sign in all, with a spread of 0.47 eV, or 25% of its mean size", "shift_of_the_barrier": "the same sign in all, with a spread of 0.08 eV, or 28% of its mean size"}, "relaxed_structure": {"r²SCAN": {"bonds_angstrom": {"Pt62": {"Pt63": 2.74, "Pt48": 2.76, "Pt60": 2.76, "Pt73": 2.76, "Pt74": 2.77, "Pt65": 2.78, "Pt61": 2.83, "Pt49": 2.83, "Pt66": 2.86}, "Zr122": {"O198": 1.99, "O185": 2.05, "O79": 2.06, "O136": 2.21, "O142": 2.22, "O85": 2.25}, "Zr146": {"O147": 1.99, "O198": 2.01, "O163": 2.09, "O194": 2.12, "O129": 2.18, "Pt74": 3.14}, "Zr90": {"O194": 2.04, "O202": 2.05, "O85": 2.11, "O177": 2.17, "O118": 2.29, "Pt66": 2.86, "Pt67": 3.06}}, "distances_across_the_vacancy_angstrom": {"Zr122–Zr146": {"now": 3.54, "clean": 3.31}, "Pt62–Zr122": {"now": 3.62, "clean": 3.38}, "Zr146–Zr90": {"now": 3.73, "clean": 3.43}, "Pt62–Zr146": {"now": 3.81, "clean": 3.58}, "Zr122–Zr90": {"now": 4.24, "clean": 3.76}, "Pt62–Zr90": {"now": 4.28, "clean": 3.84}}, "new_bonds_between_host_atoms_angstrom": {"Pt63–O194": 2.16, "Pt66–Zr183": 3.17, "Pt67–Zr90": 3.06, "Zr87–O185": 2.64, "Zr102–O140": 2.68, "Zr122–O136": 2.21, "Zr167–O173": 2.8, "Zr179–O185": 2.26}, "broken_bonds_angstrom": {"Pt68–O80": 2.87, "Zr84–O114": 2.83, "O105–Zr179": 3.34, "O109–Zr183": 3.03, "Zr126–O198": 3.1, "O194–Zr197": 2.91}, "largest_move_of_a_host_atom_angstrom": {"within 5 Å": 0.94, "beyond": 0.54}, "near_atoms_angstrom": {"O85": [1.38, -0.58, 1.19], "O194": [0.39, 1.87, 0.13], "O198": [-1.7, -0.81, 0.89], "Zr146": [-1.42, 1.19, 0.99], "Pt62": [-0.42, -0.68, -2.19], "Zr122": [-0.24, -2.14, 1.13], "Zr90": [2.28, 1.22, 0.53], "Pt63": [0.35, 1.94, -2.03], "O79": [1.22, -2.81, -0.18], "Pt66": [2.36, -0.02, -2.05], "O147": [-0.92, 0.86, 2.88], "Pt74": [-2.34, 1.31, -2.01], "O185": [0.07, -1.79, 3.12], "Zr183": [3.0, -1.99, 0.35], "O118": [1.9, 1.46, 2.78], "Pt65": [1.52, -2.68, -2.21], "O129": [-1.42, 3.34, 1.33], "O142": [-1.59, -3.54, 0.05], "O177": [3.92, -0.18, 0.79], "Pt73": [-3.11, -1.32, -2.17], "O163": [-3.36, 1.56, 1.68], "Pt61": [-1.26, -3.38, -2.08], "Pt49": [0.83, 0.49, -4.44], "Pt67": [3.19, 2.6, -2.04], "O136": [0.06, -4.15, 2.0], "O202": [3.7, 2.49, 1.29], "Pt60": [-1.88, -0.14, -4.47], "Pt48": [0.01, -2.18, -4.47]}}}, "other_minima_without_the_electronic_search": {"r²SCAN": [{"eV_higher": 0.55}]}, "electrons": {"HSE06": {"oxide_edges_nearest_the_defect_in_the_clean_stack_eV": {"valence": -2.14, "conduction": 2.93}, "those_edges_as_the_layer_of_defects_shifts_them_eV": {"valence": -2.46, "conduction": 2.6}, "peaks_that_it_adds_in_that_gap": "none found", "bader_electrons_gained_by_the_electrode": 0.91, "bader_charges": {"Pt62": -0.11, "Zr122": 2.68, "Zr146": 2.65, "Zr90": 2.58}, "their_changes_from_the_clean_stack": {"Pt62": -0.29, "Zr122": 0.0, "Zr146": 0.03, "Zr90": -0.04}, "shift_of_the_oxide's_bands_eV_by_distance_from_that_interface": {"4 Å": -0.34, "7 Å": -0.17, "10 Å": -0.12, "13 Å": -0.05, "16 Å": -0.02}}, "LAK": {"oxide_edges_nearest_the_defect_in_the_clean_stack_eV": {"valence": -1.7, "conduction": 2.4}, "those_edges_as_the_layer_of_defects_shifts_them_eV": {"valence": -1.98, "conduction": 2.12}, "peaks_that_it_adds_in_that_gap": "none found", "bader_electrons_gained_by_the_electrode": 0.94, "bader_charges": {"Pt62": -0.11, "Zr122": 2.66, "Zr146": 2.64, "Zr90": 2.57}, "their_changes_from_the_clean_stack": {"Pt62": -0.29, "Zr122": 0.0, "Zr146": 0.03, "Zr90": -0.03}, "shift_of_the_oxide's_bands_eV_by_distance_from_that_interface": {"4 Å": -0.3, "7 Å": -0.13, "10 Å": -0.1, "13 Å": -0.04, "16 Å": -0.01}}, "r²SCAN": {"oxide_edges_nearest_the_defect_in_the_clean_stack_eV": {"valence": -1.58, "conduction": 2.41}, "those_edges_as_the_layer_of_defects_shifts_them_eV": {"valence": -1.86, "conduction": 2.13}, "peaks_that_it_adds_in_that_gap": "none found", "bader_electrons_gained_by_the_electrode": 0.9, "bader_charges": {"Pt62": -0.11, "Zr122": 2.63, "Zr146": 2.61, "Zr90": 2.54}, "their_changes_from_the_clean_stack": {"Pt62": -0.28, "Zr122": 0.0, "Zr146": 0.03, "Zr90": -0.04}, "spin_on_the_near_atoms_muB": 0.0, "shift_of_the_oxide's_bands_eV_by_distance_from_that_interface": {"4 Å": -0.3, "7 Å": -0.14, "10 Å": -0.1, "13 Å": -0.04, "16 Å": -0.01}}, "PBEsol": {"oxide_edges_nearest_the_defect_in_the_clean_stack_eV": {"valence": -1.36, "conduction": 2.12}, "those_edges_as_the_layer_of_defects_shifts_them_eV": {"valence": -1.61, "conduction": 1.87}, "peaks_that_it_adds_in_that_gap": "none found", "bader_electrons_gained_by_the_electrode": 0.82, "bader_charges": {"Pt62": -0.1, "Zr122": 2.52, "Zr146": 2.49, "Zr90": 2.42}, "their_changes_from_the_clean_stack": {"Pt62": -0.26, "Zr122": 0.0, "Zr146": 0.03, "Zr90": -0.04}, "spin_on_the_near_atoms_muB": 0.0, "shift_of_the_oxide's_bands_eV_by_distance_from_that_interface": {"4 Å": -0.27, "7 Å": -0.12, "10 Å": -0.09, "13 Å": -0.03, "16 Å": -0.01}}}, "run_times": ["search of the defect's forms with the learned potential PET-MAD, 3 runs (209 to 211 atoms): 143 to 265 s each on 16 vCPUs (AMD EPYC, Intel Xeon).", "relaxation with r²SCAN, 16 runs (209 to 211 atoms): 99 to 1,054 s each on 16 vCPUs (AMD EPYC, Intel Xeon).", "single point with r²SCAN, 6 runs (209 to 211 atoms): 164 to 1,628 s each on 32 vCPUs (AMD EPYC, Intel Xeon).", "relaxations with a learned potential, and not DFT, 3 runs (209 to 211 atoms): 5 to 10 s each on one shared H100.", "single point with r²SCAN, 2 runs (209 to 211 atoms): 14 to 15 s each on one H100.", "relaxation with r²SCAN (210 atoms): 17 s on one H100.", "single point with HSE06, 3 runs (210 to 211 atoms): 60 to 302 s each on one H200.", "single point with HSE06, 2 runs (209 to 211 atoms): 64 s each on one H100.", "single point with LAK (210 atoms): 1,994 s on 32 vCPUs (AMD EPYC).", "single point with LAK, 2 runs (210 to 211 atoms): 333 to 468 s each on 16 vCPUs (AMD EPYC).", "single point with LAK, 2 runs (209 to 211 atoms): 20 s each on one H100.", "single point with PBEsol, 2 runs (210 to 211 atoms): 248 to 423 s each on 32 vCPUs (AMD EPYC).", "single point with PBEsol, 2 runs (209 to 211 atoms): 23 to 27 s each on one H100.", "survey of an interstitial's places with the learned potential PET-MAD, 2 runs (211 atoms): 93 to 127 s each on 16 vCPUs (AMD EPYC)."]}